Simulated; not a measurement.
{"formula": "ZnSb4(NH3)6S7", "space_group": "P-1", "property": "point defect", "of": {"defect": "N vacancy", "site_is_one_of": [["N", "2i", -0.0069, 0.3736, 0.3124], ["N", "2i", 0.0883, 0.8644, 0.6249], ["N", "2i", 0.1366, 0.1481, 0.1628], ["N", "2i", 0.2091, 0.3485, 0.5111], ["N", "2i", 0.3493, 0.1233, 0.372], ["N", "2i", 0.4279, 0.3593, 0.3076]]}, "method": {"name": "r²SCAN+rVV10 supercell at one k-point, searched from several starting structures in PBEsol, corrected for its size, and set against HSE06's band edges", "program": "VASP 6.6.1, with our DFT code for the band edges and the permittivity, and pydefect 0.10.1 for the correction", "known_error": "Seven anion vacancies' levels were 0.6 eV from measured ones on average; formation energies were 0.5 eV off for Schottky and Frenkel pairs, nearly all in halides, and a like calculation of neutral oxygen vacancies was 0.8 eV off."}, "notes": ["Only the nearest neighbours are listed, so longer bonds may be left out.", "The remaining notes are on the crystal's structure and ground state.", "The gap in r²SCAN+rVV10 is typically 20 to 30% too narrow, by our tests."], "caution": "Some of these results are doubtful; see the notes after them.", "structure": {"cell": {"a": 7.16, "b": 11.677, "c": 12.421, "alpha": 104.56, "beta": 89.63, "gamma": 99.84}, "sites": [["Zn", "2i", 0.17, 0.2453, 0.3397], ["Sb", "2i", 0.1864, 0.216, 0.815], ["Sb", "2i", 0.2626, 0.5238, 1.0025], ["Sb", "2i", 0.2839, 0.7016, 0.2865], ["Sb", "2i", 0.3772, 0.8851, 0.0635], ["N", "2i", -0.0069, 0.3736, 0.3124], ["N", "2i", 0.0883, 0.8644, 0.6249], ["N", "2i", 0.1366, 0.1481, 0.1628], ["N", "2i", 0.2091, 0.3485, 0.5111], ["N", "2i", 0.3493, 0.1233, 0.372], ["N", "2i", 0.4279, 0.3593, 0.3076], ["H", "2i", 0.0664, 0.1923, 0.1198], ["H", "2i", 0.0503, 0.6293, 0.7664], ["H", "2i", 0.0676, 0.9341, 0.5937], ["H", "2i", 0.0658, 0.4585, 0.3456], ["H", "2i", 0.122, 0.3109, 0.5629], ["H", "2i", 0.1245, 0.6353, 0.6418], ["H", "2i", 0.0624, 0.0629, 0.1471], ["H", "2i", 0.1611, 0.8124, 0.5666], ["H", "2i", 0.1772, 0.8998, 0.6932], ["H", "2i", 0.1849, 0.4336, 0.5203], ["H", "2i", 0.2645, 0.1451, 0.1269], ["H", "2i", 0.2768, 0.0408, 0.3744], ["H", "2i", 0.3452, 0.3562, 0.5401], ["H", "2i", 0.4167, 0.4481, 0.332], ["H", "2i", 0.4478, 0.1068, 0.3132], ["H", "2i", 0.4237, 0.1583, 0.4461], ["H", "2i", 0.4673, 0.651, 0.6424], ["H", "2i", 0.4731, 0.3427, 0.2281], ["S", "2i", 0.0336, 0.6481, 0.9799], ["S", "2i", 0.0579, 0.8429, 0.3471], ["S", "2i", 0.2806, 0.4235, 0.8005], ["S", "2i", 0.3048, 0.6394, 0.4513], ["S", "2i", 0.344, 0.9483, 0.8864], ["S", "2i", 0.4362, 0.1329, 0.6915], ["S", "2i", 0.4663, 0.2835, 0.0151]], "relaxed_in": "r²SCAN+rVV10", "starting_structure": "a calculated one from the Materials Project"}, "values": {"stable_charges": null, "transition_levels": null, "formation_energy_with_fermi_level_at_valence_band_top_eV": null, "formation_energy_with_fermi_level_in_mid_gap_eV": null}, "ground_state": {"method": "r²SCAN+rVV10", "program": "our DFT code", "energy_above_hull_meV_per_atom": 0, "magnetic_order": "none"}, "notes_on_the_results": {"notes": ["Charges from +3 to +1 were calculated, in a supercell of 144 atoms whose images lie 12.6 Å apart. There, at one mean-value k-point, away from Γ, VASP relaxed ten defect structures with PBEsol, and then, with r²SCAN+rVV10, the best at each charge that the defect held. A relaxation stops, often at its first step in the second functional, once it is predicted to gain under 4 meV more in the first or 8 meV in the second, and that gain is counted. One that runs out of steps may have up to 50 meV left. The size correction (after Kumagai and Oba) uses a static permittivity of 8 to 24 by axis. Of the six sites that N has, only three were calculated.", "The band edges are HSE06's, by our DFT code, 2.5 eV apart. Aligned by the mean electrostatic potential, HSE06's valence-band top lies 0.25 eV below r²SCAN+rVV10's, and its conduction-band bottom 0.23 eV above r²SCAN+rVV10's, whose gap is 2.03 eV with the supercell's settings. These values leave out spin–orbit coupling, which narrows the ground state's gap by 0.03 eV. Unless it is said below, a deep level stays put while those edges move, so its depth changes by that edge's shift.", "The defect's levels aren't settled, since at a charge of +2 a run didn't finish or didn't settle.", "The study goes on without counting those runs of the defect, so none of the numbers below is settled. That leaves no calculated state at a charge of +2, though one there may be stable. It may lie far lower, so any formation energy below may be far too high, and any charge beyond those that were calculated is a guess. As the Fermi level rises through the gap, the defect's charge goes from +3 to +1, then 0. (+3/+1) isn't settled: at a charge of +2, a state that holds its electron may be missing. Whatever that state's energy, the charges +3 and +1 cross 0.15 eV above the valence-band top and 2.36 eV below the conduction-band bottom. The charge of +1 may not be stable at all, since the state at a charge of +2 may lie lower. (+1/0) isn't settled: at a charge of 0, its electron might trap itself in so polar a crystal, and no distortion that would trap it was calculated. It isn't known whether the defect can turn negative.", "At a charge of +3, one H atom nearby moves 1.8 Å away from the site, and then has 1 S at 1.35 Å. At a charge of +1, one H atom nearby moves 2.1 Å away from the site, and then has 1 S at 1.35 Å.", "Formation energy, not settled: 1.62 eV with the Fermi level in mid-gap (0.08 eV at the valence-band top and 2.83 eV or less at the conduction-band bottom), with a chemical potential, counted from the element at 0 K, of −0.54 eV for N, in equilibrium with elemental Sb, solid NH₃ from the Materials Project, solid ZnS from the Materials Project and solid NH₄SbS₂ from our own calculations. By these energies the crystal can't form from H₂ and N₂ at 1000 K and 1 bar (−0.71 eV for H and −1.03 eV for N), so the growth that needs the least of those gases is taken, whether or not it is the best.", "At a charge of +2 at least one starting structure didn't settle, or rearranged the whole cell, and is left out. It didn't settle on every site, so a lower one may have been missed. Not every starting structure settled in the search for a distortion that traps an electron at a charge of +3, so a lower state at a charge of +2 may have been missed.", "These further numbers aren't settled. At a charge of +2 the search for a trapped electron found one that is bound by 2.31 eV, but its level reached the gap's other edge, where this method can't follow it. With a calculated band mass of 0.62 free-electron masses, a hydrogen-like model would bind the electron at a charge of +2 by roughly 0.42 eV, though it doesn't hold for so tight an orbit. With a calculated band mass of 0.62 free-electron masses, a hydrogen-like model would bind the electron at a charge of 0 by roughly 0.047 eV."]}, "run_times": {"this_property": ["Our DFT code, r²SCAN single point, 2 runs (72 atoms): 12 s (12 k-points) and 26 s (48 k-points) on 16 vCPUs.", "Our DFT code, r²SCAN single point with band energies, 5 runs (72 atoms): from 18 s (12 k-points, bands at 15 k-points) to 69 s (12 k-points, bands at 69 k-points) on 16 vCPUs, summing to 3.6 min.", "Our DFT code, HSE06 single point with band energies (72 atoms, 6 k-points, bands at 5 k-points): 10 min on 32 vCPUs (Intel Xeon).", "Our DFT code, r²SCAN DFPT Γ-point phonons, permittivity and Born charges with their ground state (72 atoms, 20 k-points, further k-points of its own for the field's response): 5.8 min on 16 vCPUs (AMD EPYC).", "Our DFT code, r²SCAN DFPT Γ-point phonons with their ground state (72 atoms, 72 k-points): 34 min on 16 vCPUs (AMD EPYC).", "pydefect, finite-size charge corrections, 20 runs: 2 to 9 s each on 4 vCPUs, summing to 69 s.", "Its runs, timed or not, include those on the perfect crystal, and any on an element, but not those behind its hull of competing phases."]}}